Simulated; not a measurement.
{"material": "amorphous SiO₂/largely crystalline HfO₂ with an oxide layer of 75% Ba and 25% Lu", "family": "dipole layers between amorphous silica and largely crystalline hafnia", "design": {"dopant": "Ba", "codopant": "Lu", "share": 25}, "added_cations_1e14_per_cm2": {"Ba": 5.44, "Lu": 1.81}, "method": "Learned potentials made this structure. NEP89 quenched the two films, and PET-MAD relaxed them, and then, with every mass set to 25 u, melted the middle of the stack at 5000 K, held it at 3200 K for 4.5 ps, cooled it to 1400 K in 9 ps and then to 100 K, and relaxed it. r²SCAN at 500 eV (PAW, Γ point, dipole correction) then relaxed it for up to 12 steps, towards 0.12 eV/Å. Atoms tagged 0 stayed where the potentials put them, and those tagged 2 moved as one body. The undoped stacks' and crystalline oxides' values were calculated beforehand in the DFT code, with the same PAW files. A threshold shift is the vacuum step of a blank, which is the same stack with a layer of HfO₂, less this stack's.", "check_against_measurements": "This method missed its check: for six elements, differences between mean shifts were 0.32 V off, where 0.25 was allowed and predicting no change gives 0.44. That supports a large change's direction, and not its size. The other quantities are unchecked. No measured shift was compared for Ba. No measured shift was compared for Lu.", "limits": "There is no silicon channel, gate metal or fixed charge, and the layer was put at the interface by hand. The potentials have no explicit long-range electrostatics. PET-MAD's energies favour large dipoles more than r²SCAN's do, so it probably exaggerates differences between layers. The slab's free faces can set its gap. The melt's height is fixed by an assumed volume for each oxide, which the added thickness mostly repeats.", "note": "This is one small glass. Its step scatters from glass to glass by 0.6 to 1.2 V, depending on the layer, so only the mean of many is a prediction. A state's shares are as the DFT code divides it among the atoms, and another division would give other shares.", "zero_of_the_shifts": "The blank only adds HfO₂ to HfO₂, which should shift nothing, yet its vacuum step lies 0.26 ± 0.05 V from that of the stack with no layer, for an unknown cause. So the zero of these shifts is unsure by about that much, and those from the blank were mostly more negative than the measured ones.", "threshold_shift_of_all_cells_V": {"mean": -1.091, "standard_error": 0.083, "cells": 128, "mean_from_the_stack_with_no_layer": -0.827}, "r2SCAN": {"vacuum_step_hafnia_less_silica_eV": -1.083, "slab_gap_eV": 3.733, "highest_filled_state_shares": {"O": 0.95, "Si": 0.05, "Hf": 0.0, "Ba": 0.01, "Lu": 0.0}, "lowest_empty_state_shares": {"O": 0.53, "Si": 0.02, "Hf": 0.05, "Ba": 0.39, "Lu": 0.01}, "threshold_shift_V": 0.067, "largest_force_left_eV_per_angstrom": 0.076, "dopants": {"Ba": {"effective_coordination_number": 4.38, "oxygen_bond_angstrom": 2.592, "share_of_its_oxygens_on_Si": 0.43, "share_of_its_oxygens_on_Hf": 0.65}, "Lu": {"effective_coordination_number": 4.82, "oxygen_bond_angstrom": 2.193, "share_of_its_oxygens_on_Si": 0.55, "share_of_its_oxygens_on_Hf": 0.55}}, "Si_O_Si_bridges": 43, "oxygens_on_one_Si": 10, "O_O_bonds": 0}, "structure_from_the_learned_potentials": {"cell_angstrom": [10.5, 10.5, 30.0], "elements": "O Si O O O Si Si Si Si O O Si O O O O Si O O O O O O Si O Si O O O O O Si O O O O Si O O Si O O Si O Si Si O O O Si Si Si Si O Si Si O Si O O O Si Si O O O O O O O O O O Hf O O O Hf Hf Hf O O O Hf O O O O Hf Hf Hf Hf O Hf Hf O O O O O Hf Hf O O O Hf Hf Hf O O O O O O O Hf O O O O O O O Hf O O Hf Hf Hf O O Hf O O O O Hf O O O O O O Hf O Ba O O Ba O O Lu Ba O Ba O O O Lu Ba Ba", "tags": "10011101111111000001100011010111011110101011100001010001110100000111000122221112212121111111212211222121222122221112111221121212211122112211221211111111111111111", "positions_angstrom": [[5.633, 7.946, 12.444], [4.524, 10.298, 6.034], [1.972, 4.996, 6.58], [3.073, 10.494, 9.836], [3.275, 3.416, 13.038], [4.195, 2.505, 12.05], [3.104, 3.962, 7.15], [0.326, 8.329, 16.314], [6.252, 8.796, 11.231], [0.782, 8.555, 10.436], [1.641, 8.114, 17.202], [0.532, 9.01, 11.965], [1.893, 9.834, 12.265], [7.44, 3.148, 10.708], [4.598, 0.019, 7.672], [3.506, 0.895, 5.371], [0.924, 6.164, 7.046], [7.426, 4.479, 6.427], [9.435, 8.549, 8.744], [2.697, 7.772, 14.507], [3.631, 1.008, 12.111], [1.912, 10.171, 6.976], [0.801, 6.593, 8.615], [9.848, 1.529, 6.378], [0.536, 7.692, 12.86], [8.201, 6.752, 11.174], [3.828, 8.836, 5.81], [8.35, 1.616, 12.435], [4.62, 3.964, 6.483], [1.526, 4.323, 10.456], [4.052, 3.087, 10.564], [10.426, 7.549, 9.525], [3.237, 8.404, 8.329], [5.719, 2.338, 12.606], [4.492, 5.507, 13.981], [1.826, 5.498, 13.529], [2.337, 0.523, 11.173], [7.57, 10.186, 7.628], [8.331, 6.665, 12.739], [2.565, 8.672, 6.854], [9.634, 9.815, 12.191], [9.697, 3.078, 6.785], [7.242, 2.853, 12.291], [7.573, 8.12, 10.587], [3.339, 5.066, 12.971], [2.15, 1.126, 6.254], [9.974, 0.565, 7.692], [9.91, 5.659, 6.662], [6.497, 2.114, 7.015], [3.066, 4.394, 10.206], [7.138, 0.727, 6.444], [8.417, 0.192, 11.571], [8.919, 4.444, 7.133], [8.658, 4.427, 8.752], [4.135, 9.626, 8.957], [7.31, 4.374, 9.656], [5.279, 9.132, 9.975], [1.397, 7.016, 14.03], [6.092, 4.233, 8.63], [1.136, 1.505, 11.042], [2.488, 2.455, 7.15], [8.942, 10.105, 8.51], [6.124, 3.7, 7.086], [1.508, 7.546, 6.372], [8.492, 1.073, 5.599], [7.123, 5.635, 10.637], [8.668, 0.306, 9.973], [9.615, 6.511, 10.458], [3.309, 4.565, 8.616], [6.03, 0.002, 5.498], [0.724, 1.404, 5.521], [3.639, 5.459, 11.402], [3.579, 2.698, 22.811], [5.329, 3.814, 23.092], [0.082, 5.224, 22.61], [5.322, 5.185, 24.561], [1.826, 4.163, 20.833], [7.006, 10.366, 20.496], [6.984, 5.44, 20.446], [7.082, 1.231, 24.202], [7.08, 10.475, 22.62], [8.501, 1.222, 20.284], [1.828, 10.435, 24.574], [4.422, 0.164, 17.488], [7.076, 7.948, 22.803], [7.451, 6.841, 18.344], [1.795, 9.676, 20.867], [3.491, 9.379, 18.893], [1.868, 8.045, 19.25], [3.755, 0.012, 20.533], [0.184, 5.427, 20.513], [5.325, 2.798, 19.299], [3.567, 5.225, 22.611], [9.01, 2.896, 19.196], [8.833, 3.813, 23.095], [8.826, 5.188, 24.562], [3.564, 1.432, 19.038], [5.353, 3.974, 20.996], [8.834, 10.436, 24.572], [5.33, 10.436, 24.575], [5.327, 9.066, 23.102], [3.569, 5.476, 20.4], [3.576, 10.474, 22.618], [3.07, 6.546, 18.766], [0.082, 2.698, 22.813], [3.573, 6.476, 24.196], [1.83, 3.816, 23.099], [10.399, 0.205, 20.521], [0.081, 10.476, 22.614], [0.075, 7.95, 22.806], [5.333, 2.378, 24.622], [1.822, 7.629, 24.625], [7.112, 3.884, 18.971], [5.354, 6.458, 20.43], [5.312, 9.273, 20.978], [3.581, 1.229, 24.202], [4.008, 4.16, 18.736], [8.966, 3.988, 20.971], [7.512, 9.504, 18.663], [1.832, 2.378, 24.629], [5.327, 7.626, 24.624], [6.833, 6.839, 15.521], [5.163, 8.942, 16.668], [7.074, 6.479, 24.191], [5.932, 1.424, 17.85], [7.072, 5.224, 22.606], [7.065, 8.385, 16.797], [8.827, 9.066, 23.098], [0.081, 1.227, 24.202], [0.309, 1.757, 19.418], [0.12, 6.925, 19.073], [8.908, 7.94, 19.286], [7.083, 2.699, 22.808], [8.823, 7.628, 24.623], [8.708, 6.52, 20.701], [10.275, 4.39, 18.702], [1.825, 9.066, 23.099], [3.575, 7.949, 22.812], [1.861, 6.756, 20.896], [9.309, 8.084, 17.023], [1.826, 5.186, 24.572], [8.831, 2.379, 24.629], [8.795, 9.254, 20.982], [0.075, 6.48, 24.196], [5.517, 1.245, 20.622], [8.929, 5.435, 16.642], [0.326, 6.975, 15.293], [7.656, 10.092, 15.941], [6.751, 1.927, 15.504], [3.903, 0.971, 15.867], [0.212, 9.849, 15.812], [9.291, 0.101, 17.184], [0.069, 3.514, 12.005], [10.38, 9.543, 18.923], [1.888, 3.023, 17.985], [6.889, 10.179, 11.86], [7.52, 3.982, 13.393], [8.893, 2.217, 17.225], [6.473, 6.205, 13.555], [3.952, 6.6, 16.496], [4.097, 9.689, 13.941]]}, "structure_after_r2SCAN": {"cell_angstrom": [10.5, 10.5, 30.0], "elements": "O Si O O O Si Si Si Si O O Si O O O O Si O O O O O O Si O Si O O O O O Si O O O O Si O O Si O O Si O Si Si O O O Si Si Si Si O Si Si O Si O O O Si Si O O O O O O O O O O Hf O O O Hf Hf Hf O O O Hf O O O O Hf Hf Hf Hf O Hf Hf O O O O O Hf Hf O O O Hf Hf Hf O O O O O O O Hf O O O O O O O Hf O O Hf Hf Hf O O Hf O O O O Hf O O O O O O Hf O Ba O O Ba O O Lu Ba O Ba O O O Lu Ba Ba", "tags": "10011101111111000001100011010111011110101011100001010001110100000111000122221112212121111111212211222121222122221112111221121212211122112211221211111111111111111", "positions_angstrom": [[5.612, 7.892, 12.476], [4.524, 10.298, 6.034], [1.972, 4.996, 6.58], [3.034, 10.464, 9.825], [3.323, 3.294, 13.015], [4.201, 2.373, 12.004], [3.104, 3.962, 7.15], [0.405, 7.775, 16.404], [6.214, 8.749, 11.263], [0.754, 8.469, 10.487], [1.703, 7.433, 17.281], [0.506, 8.906, 12.016], [1.867, 9.74, 12.28], [7.462, 3.094, 10.687], [4.598, 0.019, 7.672], [3.506, 0.895, 5.371], [0.924, 6.164, 7.046], [7.426, 4.479, 6.427], [9.435, 8.549, 8.744], [2.665, 7.517, 14.559], [3.637, 0.878, 12.121], [1.912, 10.171, 6.976], [0.801, 6.593, 8.615], [9.848, 1.529, 6.378], [0.511, 7.605, 12.935], [8.16, 6.726, 11.158], [3.828, 8.836, 5.81], [8.356, 1.55, 12.443], [4.62, 3.964, 6.483], [1.542, 4.264, 10.418], [4.02, 2.949, 10.516], [10.398, 7.521, 9.525], [3.237, 8.404, 8.329], [5.734, 2.232, 12.529], [4.498, 5.411, 13.94], [1.822, 5.333, 13.381], [2.316, 0.44, 11.194], [7.57, 10.186, 7.628], [8.315, 6.662, 12.72], [2.565, 8.672, 6.854], [9.613, 9.728, 12.225], [9.697, 3.078, 6.785], [7.238, 2.778, 12.268], [7.51, 8.073, 10.559], [3.368, 4.941, 12.918], [2.15, 1.126, 6.254], [9.974, 0.565, 7.692], [9.91, 5.659, 6.662], [6.497, 2.114, 7.015], [3.083, 4.301, 10.186], [7.138, 0.727, 6.444], [8.421, 0.12, 11.578], [8.919, 4.444, 7.133], [8.658, 4.427, 8.752], [4.135, 9.626, 8.957], [7.312, 4.339, 9.656], [5.256, 9.146, 10.005], [1.376, 6.788, 14.015], [6.092, 4.233, 8.63], [1.128, 1.445, 11.122], [2.488, 2.455, 7.15], [8.942, 10.105, 8.51], [6.124, 3.7, 7.086], [1.508, 7.546, 6.372], [8.492, 1.073, 5.599], [7.106, 5.573, 10.661], [8.677, 0.277, 9.986], [9.563, 6.472, 10.421], [3.309, 4.565, 8.616], [6.03, 0.002, 5.498], [0.724, 1.404, 5.521], [3.702, 5.331, 11.363], [3.73, 2.116, 22.884], [5.48, 3.232, 23.165], [0.233, 4.642, 22.683], [5.473, 4.603, 24.634], [1.958, 3.569, 20.922], [7.18, 9.799, 20.588], [7.106, 4.867, 20.546], [7.233, 0.649, 24.274], [7.231, 9.892, 22.693], [8.682, 0.667, 20.419], [1.979, 9.853, 24.646], [4.351, -0.243, 17.529], [7.227, 7.366, 22.876], [7.531, 6.361, 18.43], [1.957, 9.099, 20.949], [3.582, 8.887, 18.925], [1.987, 7.472, 19.339], [3.92, -0.548, 20.59], [0.315, 4.82, 20.586], [5.42, 2.307, 19.271], [3.718, 4.643, 22.683], [9.123, 2.331, 19.265], [8.984, 3.231, 23.168], [8.977, 4.606, 24.635], [3.654, 0.95, 19.189], [5.49, 3.376, 21.043], [8.985, 9.853, 24.645], [5.48, 9.854, 24.648], [5.478, 8.484, 23.175], [3.707, 4.932, 20.471], [3.727, 9.892, 22.691], [3.348, 6.13, 18.88], [0.232, 2.116, 22.886], [3.724, 5.894, 24.269], [1.981, 3.233, 23.172], [10.554, -0.385, 20.585], [0.232, 9.894, 22.687], [0.226, 7.368, 22.878], [5.484, 1.796, 24.694], [1.973, 7.046, 24.698], [7.257, 3.356, 19.012], [5.494, 5.89, 20.616], [5.471, 8.727, 21.049], [3.732, 0.647, 24.274], [4.079, 3.662, 18.791], [9.111, 3.398, 21.039], [7.708, 9.032, 18.732], [1.983, 1.796, 24.702], [5.478, 7.044, 24.696], [6.907, 6.463, 15.609], [5.296, 8.679, 16.624], [7.225, 5.896, 24.264], [5.802, 1.16, 17.578], [7.223, 4.642, 22.679], [7.178, 8.005, 16.886], [8.978, 8.484, 23.171], [0.232, 0.645, 24.275], [0.35, 1.045, 19.237], [0.246, 6.312, 19.159], [9.049, 7.351, 19.368], [7.234, 2.117, 22.881], [8.974, 7.046, 24.695], [8.833, 5.939, 20.778], [10.4, 3.788, 18.773], [1.976, 8.484, 23.172], [3.726, 7.367, 22.884], [1.987, 6.165, 20.953], [9.415, 7.529, 17.131], [1.977, 4.604, 24.645], [8.982, 1.797, 24.701], [8.981, 8.677, 21.054], [0.226, 5.898, 24.268], [5.738, 0.658, 20.47], [8.886, 4.924, 16.77], [0.337, 6.535, 15.269], [7.939, 9.612, 16.049], [7.153, 1.352, 15.466], [3.306, 0.466, 16.154], [0.374, 9.321, 15.981], [9.549, -0.387, 17.401], [-0.022, 3.511, 11.854], [10.568, 8.901, 19.036], [2.001, 2.456, 17.924], [6.903, 10.112, 11.889], [7.516, 3.915, 13.358], [8.961, 1.704, 17.262], [6.524, 6.056, 13.59], [4.011, 6.3, 16.514], [3.91, 9.525, 14.021]]}, "run_times": ["melt and quench of 2 cells with the learned potential PET-MAD, 64 runs (161 atoms): 1,954 to 5,116 s each on 4 vCPUs (AMD EPYC, Intel Xeon).", "r²SCAN relaxation, 128 runs (161 atoms): 110 to 1,022 s each on 16 vCPUs (AMD EPYC, Intel Xeon).", "HSE06 single point, 4 runs (161 atoms): 421 to 685 s each on 16 vCPUs (AMD EPYC, Intel Xeon)."]}